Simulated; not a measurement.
{"formula": "CuTa2O6", "space_group": "P4_2/mnm", "property": "band gap", "method": {"name": "HSE06, without phonons or spin–orbit coupling", "program": "dft", "known_error": "In our tests on nine magnetic oxides of copper, HSE06's gap was always wider than the measured one, by 1.4 eV on average."}, "notes": ["The least direct gap is taken within one spin.", "HSE06's band edges were sought on its k-mesh, at points where the ground state's bands lie at or near their edges, and where its own levels pointed to a narrower gap. So a place that symmetry doesn't fix is usually taken from those bands, and is only rough.", "HSE06 with spin–orbit coupling isn't set up here for magnets.", "Spin–orbit coupling, which is left out, may change this gap.", "Coordinates of k are in the reciprocal axes of the conventional cell.", "The remaining notes are on the crystal's structure and ground state.", "A real form can lie above another if it is made at high pressure or temperature. DFT can also misrank two forms, as r²SCAN puts rutile above anatase, and hcp Co above bcc.", "Without a U, r²SCAN can turn an insulating oxide or halide with moments into a metal.", "r²SCAN can give a metal moments that are too large, or that the real one lacks, and can choose the wrong order."], "caution": "The crystal's structure or ground state is in some doubt; see the notes after the results.", "values": {"band_gap_eV": 2.24, "gap_type": "indirect", "valence_top_at": "R", "conduction_bottom_at": "M", "least_direct_gap_eV": 2.36, "least_direct_gap_at": "near k = (0.25, 0.25, 0.5)", "band_gap_with_spin_orbit_eV": null, "sizes_of_the_largest_moments_within_atomic_spheres_μB": {"Cu": 0.81}}, "measured": ["Measured on CuTa2O6 (phase not stated): band gap 2.4 eV (approximate).", "Measured on CuTa2O6 (phase not stated): band gap 2.4 eV."], "structure": {"cell": {"a": 4.735, "c": 9.131}, "sites": [["Cu", "2a", 0, 0, 0], ["Ta", "4e", 0, 0, 0.3317], ["O", "4f", 0.3098, 0.3098, 0], ["O", "8j", 0.2965, 0.2965, 0.3247]], "relaxed_in": "r²SCAN", "starting_structure": "a calculated one from the Materials Project"}, "ground_state": {"method": "r²SCAN", "program": "dft", "energy_above_hull_meV_per_atom": 40, "band_gap_eV": 0.0, "band_gap_with_spin_orbit_eV": 0.0, "magnetic_order": "ferromagnetic", "kind_of_order_is_decided_in_this_method": false}, "notes_on_the_results": {"notes": ["Both edges belong to the minority spin.", "The structure was relaxed as a metal's, since r²SCAN leaves it no gap.", "The remaining notes are on the crystal's structure and ground state.", "Another structure of this formula, one from OQMD in space group Pmmm, lies 38 meV per atom below the crystal.", "The magnetic order is undecided, since the lowest states are too close to rank with confidence.", "A distortion to a lower symmetry strains the crystal by up to 1.2% and shifts atoms by up to 0.06 Å, which is averaged out in the structure that is given."]}, "run_times": {"this_property": ["HSE06 single point with band energies, 2 runs (18 atoms, 64 k-points, spin-polarised): 3.3 min (bands at 1 k-point) and 6.0 min (bands at 6 k-points) on 16 vCPUs."]}}